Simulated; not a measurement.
{"material": "amorphous La₀.₈Ti₀.₂O₁.₆ on GaN", "family": "amorphous insulators on GaN and silicon carbide", "design": {"channel": "GaN", "host": "La", "guest": "Ti", "share": 0.2, "nitrogen": 0}, "what": "one periodic stack of amorphous La₀.₈Ti₀.₂O₁.₆ and GaN(0001), with two interfaces", "formula": "Ga120La32Ti8H18N120O73", "method": "Quenched from the melt with the learned potential PET-MAD, and partly relaxed in r²SCAN with the channel's inner planes held. The barriers use this stack's line-up, HSE06 edges for the channel, and dielectric-dependent PBE0 edges for the vibrating glass. The channel is two mirrored halves, whose backs are capped with hydrogen and face each other across a gap.", "check_against_measurements": {"summary": "Barriers for holes were compared with 18 photoemission values from three groups, mostly of simple oxides on GaN. A change of insulator within one group's values was 0.63 eV off, against 1.03 eV for predicting no change, but among the metal oxides alone it was hardly better than predicting no change. Barriers for electrons failed the same check (1.6 eV off, no better than no change), and oxynitrides, the interface's own dipole and the other properties are unchecked.", "properties": {"barrier for holes": {"bar": "missed, with an error in a change of 0.63 eV, where 0.5 was allowed and predicting no change gives 1.03", "least_change_taken_as_resolved": "0.65 eV"}}, "failed": {"barrier for electrons": "an error in a change of 1.63 eV, against a bar of 0.50 and 1.60 for predicting no change"}}, "known_limit": "Against 12 measured cases on GaN and SiC, ten of this method's conduction edges were within about 0.8 eV, as often high as low. MgO's was about 3 eV too low, and that of an oxide of Al and Ti 1.5 eV too high. So a change in the barrier for electrons between insulators was no better than predicting none.", "caveats": ["By our own rule, a cell is partly crystallised if its cations' strongest Bragg peak is over half a perfect crystal's. Glassy ones have 0.15 to 0.4 of it, and some lie between.", "The hybrid's gaps of these glasses can miss those of real films by about 2 eV either way. Silica's is 9.9 eV against a measured 8.9 (Afanas'ev and Stesmans, 2000), and MgO's barriers on GaN are 2.3 eV for holes and 0.1 for electrons, against a measured 1.2 and 2.8 (Supardan and colleagues, 2019)."], "against_photoemission": "This very pair wasn't compared. In the check's La₂O₃ on GaN, the barrier for holes is 0.97 eV below one group's measured value. This design may miss by another amount.", "quench_ps": 13.8, "partly_crystallised": false, "strongest_bragg_peak_of_the_cations": 0.406, "barriers_ev": {"electrons": 1.695, "holes": 0.607}, "r2scan_gap_at_one_k_point_ev": 2.335, "largest_force_left_ev_angstrom": 0.082, "structure_from_learned_potential": {"lattice_angstrom": [[9.567, 5.524, 0.0], [-9.567, 5.524, 0.0], [0.0, 0.0, 48.171]], "sites_fractional": [["Ga", 0.9978, 0.4919, 0.5826], ["Ga", 0.1647, 0.8314, 0.5851], ["Ga", 0.9962, 0.9949, 0.58], ["Ga", 0.1674, 0.3305, 0.5835], ["Ga", 0.3316, 0.6637, 0.5751], ["Ga", 0.3243, 0.1579, 0.5831], ["Ga", 0.497, 0.4954, 0.5831], ["Ga", 0.6671, 0.8256, 0.583], ["Ga", 0.5037, 0.0009, 0.5837], ["Ga", 0.6628, 0.331, 0.5813], ["Ga", 0.8326, 0.6635, 0.5804], ["Ga", 0.8331, 0.1625, 0.5836], ["N", 0.1643, 0.6652, 0.5698], ["N", 0.3334, 0.9944, 0.5703], ["N", 0.1633, 0.1639, 0.5686], ["N", 0.334, 0.498, 0.5687], ["N", 0.5009, 0.8319, 0.57], ["N", 0.4926, 0.3273, 0.5699], ["N", 0.6628, 0.659, 0.5683], ["N", 0.8281, 0.9957, 0.5691], ["N", 0.6681, 0.1652, 0.5694], ["N", 0.8324, 0.4952, 0.5689], ["N", 0.0013, 0.8287, 0.5685], ["N", 0.9992, 0.3267, 0.5693], ["Ga", 0.1643, 0.667, 0.5282], ["Ga", 0.3332, 0.9991, 0.5293], ["Ga", 0.1666, 0.1667, 0.5284], ["Ga", 0.3335, 0.4977, 0.5277], ["Ga", 0.5022, 0.8354, 0.5282], ["Ga", 0.4987, 0.3323, 0.5288], ["Ga", 0.6659, 0.6656, 0.5282], ["Ga", 0.8327, 0.0001, 0.5285], ["Ga", 0.6675, 0.1666, 0.5287], ["Ga", 0.8332, 0.4991, 0.5284], ["Ga", 0.0007, 0.8328, 0.5282], ["Ga", 0.9997, 0.3319, 0.5289], ["N", 0.0, 0.5, 0.5153], ["N", 0.1667, 0.8333, 0.5153], ["N", 0.0, 0.0, 0.5153], ["N", 0.1667, 0.3333, 0.5153], ["N", 0.3333, 0.6667, 0.5153], ["N", 0.3333, 0.1667, 0.5153], ["N", 0.5, 0.5, 0.5153], ["N", 0.6667, 0.8333, 0.5153], ["N", 0.5, 0.0, 0.5153], ["N", 0.6667, 0.3333, 0.5153], ["N", 0.8333, 0.6667, 0.5153], ["N", 0.8333, 0.1667, 0.5153], ["Ga", 0.0, 0.5, 0.4746], ["Ga", 0.1667, 0.8333, 0.4746], ["Ga", 0.0, 0.0, 0.4746], ["Ga", 0.1667, 0.3333, 0.4746], ["Ga", 0.3333, 0.6667, 0.4746], ["Ga", 0.3333, 0.1667, 0.4746], ["Ga", 0.5, 0.5, 0.4746], ["Ga", 0.6667, 0.8333, 0.4746], ["Ga", 0.5, 0.0, 0.4746], ["Ga", 0.6667, 0.3333, 0.4746], ["Ga", 0.8333, 0.6667, 0.4746], ["Ga", 0.8333, 0.1667, 0.4746], ["N", 0.1667, 0.6667, 0.4613], ["N", 0.3333, 1.0, 0.4613], ["N", 0.1667, 0.1667, 0.4613], ["N", 0.3333, 0.5, 0.4613], ["N", 0.5, 0.8333, 0.4613], ["N", 0.5, 0.3333, 0.4613], ["N", 0.6667, 0.6667, 0.4613], ["N", 0.8333, 1.0, 0.4613], ["N", 0.6667, 0.1667, 0.4613], ["N", 0.8333, 0.5, 0.4613], ["N", 0.0, 0.8333, 0.4613], ["N", 1.0, 0.3333, 0.4613], ["Ga", 0.1667, 0.6667, 0.4207], ["Ga", 0.3333, 1.0, 0.4207], ["Ga", 0.1667, 0.1667, 0.4207], ["Ga", 0.3333, 0.5, 0.4207], ["Ga", 0.5, 0.8333, 0.4207], ["Ga", 0.5, 0.3333, 0.4207], ["Ga", 0.6667, 0.6667, 0.4207], ["Ga", 0.8333, 1.0, 0.4207], ["Ga", 0.6667, 0.1667, 0.4207], ["Ga", 0.8333, 0.5, 0.4207], ["Ga", 0.0, 0.8333, 0.4207], ["Ga", 1.0, 0.3333, 0.4207], ["N", 0.0, 0.5, 0.4074], ["N", 0.1667, 0.8333, 0.4074], ["N", 0.0, 0.0, 0.4074], ["N", 0.1667, 0.3333, 0.4074], ["N", 0.3333, 0.6667, 0.4074], ["N", 0.3333, 0.1667, 0.4074], ["N", 0.5, 0.5, 0.4074], ["N", 0.6667, 0.8333, 0.4074], ["N", 0.5, 0.0, 0.4074], ["N", 0.6667, 0.3333, 0.4074], ["N", 0.8333, 0.6667, 0.4074], ["N", 0.8333, 0.1667, 0.4074], ["Ga", 0.0, 0.5, 0.3668], ["Ga", 0.1667, 0.8333, 0.3668], ["Ga", 0.0, 0.0, 0.3668], ["Ga", 0.1667, 0.3333, 0.3668], ["Ga", 0.3333, 0.6667, 0.3668], ["Ga", 0.3333, 0.1667, 0.3668], ["Ga", 0.5, 0.5, 0.3668], ["Ga", 0.6667, 0.8333, 0.3668], ["Ga", 0.5, 0.0, 0.3668], ["Ga", 0.6667, 0.3333, 0.3668], ["Ga", 0.8333, 0.6667, 0.3668], ["Ga", 0.8333, 0.1667, 0.3668], ["N", 0.1667, 0.6667, 0.3535], ["N", 0.3333, 1.0, 0.3535], ["N", 0.1667, 0.1667, 0.3535], ["N", 0.3333, 0.5, 0.3535], ["N", 0.5, 0.8333, 0.3535], ["N", 0.5, 0.3333, 0.3535], ["N", 0.6667, 0.6667, 0.3535], ["N", 0.8333, 1.0, 0.3535], ["N", 0.6667, 0.1667, 0.3535], ["N", 0.8333, 0.5, 0.3535], ["N", 0.0, 0.8333, 0.3535], ["N", 1.0, 0.3333, 0.3535], ["H", 0.3333, 1.0, 0.3323], ["H", 0.1667, 0.1667, 0.3323], ["H", 0.3333, 0.5, 0.3323], ["H", 0.5, 0.8333, 0.3323], ["H", 0.6667, 0.6667, 0.3323], ["H", 0.6667, 0.1667, 0.3323], ["H", 0.8333, 0.5, 0.3323], ["H", 0.0, 0.8333, 0.3323], ["H", 1.0, 0.3333, 0.3323], ["Ga", 0.0003, 0.5073, 0.0028], ["Ga", 0.1697, 0.8385, 0.0007], ["Ga", 0.0048, 0.006, 0.0018], ["Ga", 0.165, 0.3358, 0.0015], ["Ga", 0.3249, 0.6646, 0.9996], ["Ga", 0.3326, 0.1673, 0.9981], ["Ga", 0.4971, 0.5026, 0.998], ["Ga", 0.6732, 0.8355, 0.0002], ["Ga", 0.5018, 0.9952, 0.998], ["Ga", 0.6655, 0.3378, 0.9982], ["Ga", 0.8344, 0.6703, 0.0092], ["Ga", 0.8315, 0.1696, 0.9994], ["N", 0.1654, 0.6718, 0.0147], ["N", 0.3387, 0.004, 0.0127], ["N", 0.1712, 0.1725, 0.014], ["N", 0.3324, 0.502, 0.0132], ["N", 0.5008, 0.829, 0.0125], ["N", 0.4983, 0.3363, 0.0119], ["N", 0.6647, 0.6655, 0.014], ["N", 0.8358, 0.0058, 0.0133], ["N", 0.6654, 0.1693, 0.0119], ["N", 0.8304, 0.5007, 0.0144], ["N", 0.0014, 0.8373, 0.0147], ["N", 0.997, 0.336, 0.0137], ["Ga", 0.1675, 0.6678, 0.0546], ["Ga", 0.3353, 0.0017, 0.0533], ["Ga", 0.1688, 0.1682, 0.0542], ["Ga", 0.3337, 0.5006, 0.0537], ["Ga", 0.4997, 0.833, 0.0533], ["Ga", 0.4994, 0.3336, 0.0529], ["Ga", 0.6635, 0.666, 0.055], ["Ga", 0.8335, 0.0011, 0.054], ["Ga", 0.6661, 0.1667, 0.0531], ["Ga", 0.8323, 0.4974, 0.0553], ["Ga", 0.0026, 0.8358, 0.0555], ["Ga", 0.9995, 0.3327, 0.0543], ["N", 0.0, 0.5, 0.0672], ["N", 0.1667, 0.8333, 0.0672], ["N", 0.0, 0.0, 0.0672], ["N", 0.1667, 0.3333, 0.0672], ["N", 0.3333, 0.6667, 0.0672], ["N", 0.3333, 0.1667, 0.0672], ["N", 0.5, 0.5, 0.0672], ["N", 0.6667, 0.8333, 0.0672], ["N", 0.5, 0.0, 0.0672], ["N", 0.6667, 0.3333, 0.0672], ["N", 0.8333, 0.6667, 0.0672], ["N", 0.8333, 0.1667, 0.0672], ["Ga", 0.0, 0.5, 0.1078], ["Ga", 0.1667, 0.8333, 0.1078], ["Ga", 0.0, 0.0, 0.1078], ["Ga", 0.1667, 0.3333, 0.1078], ["Ga", 0.3333, 0.6667, 0.1078], ["Ga", 0.3333, 0.1667, 0.1078], ["Ga", 0.5, 0.5, 0.1078], ["Ga", 0.6667, 0.8333, 0.1078], ["Ga", 0.5, 0.0, 0.1078], ["Ga", 0.6667, 0.3333, 0.1078], ["Ga", 0.8333, 0.6667, 0.1078], ["Ga", 0.8333, 0.1667, 0.1078], ["N", 0.1667, 0.6667, 0.1211], ["N", 0.3333, 1.0, 0.1211], ["N", 0.1667, 0.1667, 0.1211], ["N", 0.3333, 0.5, 0.1211], ["N", 0.5, 0.8333, 0.1211], ["N", 0.5, 0.3333, 0.1211], ["N", 0.6667, 0.6667, 0.1211], ["N", 0.8333, 1.0, 0.1211], ["N", 0.6667, 0.1667, 0.1211], ["N", 0.8333, 0.5, 0.1211], ["N", 0.0, 0.8333, 0.1211], ["N", 1.0, 0.3333, 0.1211], ["Ga", 0.1667, 0.6667, 0.1617], ["Ga", 0.3333, 1.0, 0.1617], ["Ga", 0.1667, 0.1667, 0.1617], ["Ga", 0.3333, 0.5, 0.1617], ["Ga", 0.5, 0.8333, 0.1617], ["Ga", 0.5, 0.3333, 0.1617], ["Ga", 0.6667, 0.6667, 0.1617], ["Ga", 0.8333, 1.0, 0.1617], ["Ga", 0.6667, 0.1667, 0.1617], ["Ga", 0.8333, 0.5, 0.1617], ["Ga", 0.0, 0.8333, 0.1617], ["Ga", 1.0, 0.3333, 0.1617], ["N", 0.0, 0.5, 0.175], ["N", 0.1667, 0.8333, 0.175], ["N", 0.0, 0.0, 0.175], ["N", 0.1667, 0.3333, 0.175], ["N", 0.3333, 0.6667, 0.175], ["N", 0.3333, 0.1667, 0.175], ["N", 0.5, 0.5, 0.175], ["N", 0.6667, 0.8333, 0.175], ["N", 0.5, 0.0, 0.175], ["N", 0.6667, 0.3333, 0.175], ["N", 0.8333, 0.6667, 0.175], ["N", 0.8333, 0.1667, 0.175], ["Ga", 0.0, 0.5, 0.2157], ["Ga", 0.1667, 0.8333, 0.2157], ["Ga", 0.0, 0.0, 0.2157], ["Ga", 0.1667, 0.3333, 0.2157], ["Ga", 0.3333, 0.6667, 0.2157], ["Ga", 0.3333, 0.1667, 0.2157], ["Ga", 0.5, 0.5, 0.2157], ["Ga", 0.6667, 0.8333, 0.2157], ["Ga", 0.5, 0.0, 0.2157], ["Ga", 0.6667, 0.3333, 0.2157], ["Ga", 0.8333, 0.6667, 0.2157], ["Ga", 0.8333, 0.1667, 0.2157], ["N", 0.1667, 0.6667, 0.229], ["N", 0.3333, 1.0, 0.229], ["N", 0.1667, 0.1667, 0.229], ["N", 0.3333, 0.5, 0.229], ["N", 0.5, 0.8333, 0.229], ["N", 0.5, 0.3333, 0.229], ["N", 0.6667, 0.6667, 0.229], ["N", 0.8333, 1.0, 0.229], ["N", 0.6667, 0.1667, 0.229], ["N", 0.8333, 0.5, 0.229], ["N", 0.0, 0.8333, 0.229], ["N", 1.0, 0.3333, 0.229], ["H", 0.3333, 1.0, 0.2501], ["H", 0.1667, 0.1667, 0.2501], ["H", 0.3333, 0.5, 0.2501], ["H", 0.5, 0.8333, 0.2501], ["H", 0.6667, 0.6667, 0.2501], ["H", 0.6667, 0.1667, 0.2501], ["H", 0.8333, 0.5, 0.2501], ["H", 0.0, 0.8333, 0.2501], ["H", 1.0, 0.3333, 0.2501], ["Ti", 0.1377, 0.9751, 0.9374], ["Ti", 0.2496, 0.0604, 0.8094], ["O", 0.8257, 0.1567, 0.6237], ["O", 0.8415, 0.9489, 0.7051], ["La", 0.7068, 0.5602, 0.9334], ["O", 0.9787, 0.9662, 0.6175], ["O", 0.3401, 0.3713, 0.6861], ["O", 0.6492, 0.1049, 0.7347], ["La", 0.8033, 0.2826, 0.8789], ["La", 0.1197, 0.0379, 0.7059], ["La", 0.5146, 0.1522, 0.9345], ["O", 0.3863, 0.1713, 0.7831], ["Ti", 0.6888, 0.2053, 0.6394], ["La", 0.7433, 0.319, 0.7084], ["La", 0.9491, 0.6007, 0.6514], ["O", 0.02, 0.3283, 0.8589], ["O", 0.6207, 0.6917, 0.9029], ["O", 0.9551, 0.2811, 0.7064], ["Ti", 0.6648, 0.6234, 0.6388], ["O", 0.8579, 0.6234, 0.8001], ["O", 0.1295, 0.2096, 0.7389], ["O", 0.2917, 0.659, 0.9622], ["O", 0.5665, 0.1485, 0.6693], ["O", 0.2681, 0.9057, 0.8089], ["La", 0.3589, 0.748, 0.808], ["O", 0.2969, 0.3912, 0.8839], ["O", 0.8511, 0.1896, 0.9596], ["O", 0.7098, 0.8301, 0.9631], ["O", 0.8291, 0.3368, 0.6623], ["O", 0.1451, 0.3493, 0.9629], ["O", 0.4998, 0.5282, 0.9599], ["O", 0.4734, 0.8658, 0.8467], ["La", 0.8078, 0.8334, 0.8022], ["O", 0.1804, 0.6012, 0.6691], ["O", 0.5412, 0.6003, 0.7195], ["O", 0.639, 0.311, 0.6199], ["O", 0.0046, 0.485, 0.6199], ["O", 0.7496, 0.7157, 0.8468], ["O", 0.037, 0.0234, 0.9648], ["La", 0.8169, 0.0468, 0.7432], ["O", 0.1958, 0.3562, 0.6203], ["Ti", 0.3746, 0.4442, 0.812], ["La", 0.4941, 0.7523, 0.9391], ["La", 0.407, 0.3672, 0.7364], ["O", 0.6836, 0.5133, 0.666], ["O", 0.8626, 0.0158, 0.8333], ["O", 0.6395, 0.3972, 0.7459], ["La", 0.6742, 0.3951, 0.7934], ["O", 0.1436, 0.5764, 0.8221], ["O", 0.326, 0.162, 0.9593], ["Ti", 0.9981, 0.3646, 0.9494], ["La", 0.4021, 0.594, 0.6784], ["O", 0.1988, 0.3018, 0.818], ["O", 0.1676, 0.8813, 0.7302], ["La", 0.0508, 0.7758, 0.7721], ["O", 0.5003, 0.4934, 0.6228], ["O", 0.9877, 0.51, 0.9642], ["O", 0.8771, 0.8117, 0.753], ["La", 0.7819, 0.6976, 0.7084], ["Ti", 0.0822, 0.3421, 0.7339], ["La", 0.1595, 0.6721, 0.7137], ["La", 0.001, 0.3476, 0.8116], ["O", 0.7809, 0.4979, 0.8862], ["O", 0.6495, 0.7271, 0.6691], ["O", 0.1575, 0.8321, 0.6243], ["O", 0.2795, 0.9703, 0.9157], ["O", 0.1228, 0.715, 0.8748], ["O", 0.2861, 0.1255, 0.6206], ["La", 0.1419, 0.6985, 0.9278], ["O", 0.0743, 0.1091, 0.6624], ["O", 0.4091, 0.7992, 0.7007], ["O", 0.0228, 0.4177, 0.9141], ["O", 0.8182, 0.6494, 0.6187], ["O", 0.9171, 0.571, 0.7064], ["O", 0.5345, 0.013, 0.6219], ["La", 0.4131, 0.0322, 0.7463], ["O", 0.6713, 0.3634, 0.9605], ["O", 0.668, 0.7945, 0.6201], ["O", 0.8093, 0.3688, 0.8312], ["O", 0.5182, 0.4142, 0.8219], ["La", 0.4726, 0.7263, 0.7451], ["O", 0.5209, 0.9784, 0.9604], ["La", 0.6793, 0.8796, 0.8648], ["O", 0.9784, 0.825, 0.9244], ["La", 0.2236, 0.5503, 0.8704], ["O", 0.3749, 0.1662, 0.7183], ["O", 0.9768, 0.8352, 0.6677], ["O", 0.1175, 0.1119, 0.9134], ["La", 0.307, 0.3347, 0.9308], ["O", 0.0675, 0.9652, 0.7973], ["La", 0.4286, 0.2758, 0.6552], ["La", 0.9185, 0.6313, 0.8503], ["O", 0.8363, 0.0711, 0.8907], ["O", 0.2932, 0.7662, 0.7605], ["La", 0.8716, 0.9994, 0.9336], ["O", 0.3406, 0.7267, 0.904], ["O", 0.2398, 0.5109, 0.7263], ["O", 0.3995, 0.5286, 0.7783], ["O", 0.9622, 0.3179, 0.7626], ["La", 0.549, 0.4973, 0.8703], ["La", 0.3427, 0.9471, 0.8704], ["La", 0.0826, 0.1579, 0.8646], ["O", 0.258, 0.0919, 0.8467], ["La", 0.8205, 0.9581, 0.6539], ["O", 0.5737, 0.1147, 0.8894], ["La", 0.0524, 0.3407, 0.6521], ["La", 0.3756, 0.908, 0.6571], ["O", 0.6451, 0.8735, 0.7756], ["Ti", 0.1145, 0.9785, 0.6417], ["O", 0.262, 0.0182, 0.6696], ["O", 0.1612, 0.8514, 0.9635], ["O", 0.4114, 0.5828, 0.8371], ["O", 0.5202, 0.3739, 0.9129]]}, "structure_after_r2scan": {"lattice_angstrom": [[9.567, 5.524, 0.0], [-9.567, 5.524, 0.0], [0.0, 0.0, 48.171]], "sites_fractional": [["Ga", 0.9984, 0.4921, 0.5828], ["Ga", 0.1653, 0.8326, 0.5853], ["Ga", 0.9966, 0.995, 0.5804], ["Ga", 0.1677, 0.331, 0.5836], ["Ga", 0.3319, 0.6635, 0.5756], ["Ga", 0.3255, 0.1591, 0.5839], ["Ga", 0.4978, 0.4953, 0.5838], ["Ga", 0.6665, 0.8243, 0.5835], ["Ga", 0.5041, 0.0004, 0.5836], ["Ga", 0.6629, 0.3304, 0.5814], ["Ga", 0.8328, 0.6633, 0.5808], ["Ga", 0.8335, 0.162, 0.5837], ["N", 0.165, 0.6658, 0.5698], ["N", 0.3339, 0.9956, 0.5704], ["N", 0.1641, 0.1639, 0.5688], ["N", 0.3352, 0.4983, 0.5688], ["N", 0.5013, 0.8313, 0.5697], ["N", 0.4931, 0.3276, 0.5699], ["N", 0.6635, 0.6585, 0.5685], ["N", 0.828, 0.9948, 0.5692], ["N", 0.6689, 0.1653, 0.5692], ["N", 0.8326, 0.4953, 0.5689], ["N", 0.0012, 0.8287, 0.5686], ["N", 0.9994, 0.3268, 0.5692], ["Ga", 0.1645, 0.6672, 0.5285], ["Ga", 0.3333, 0.9995, 0.5296], ["Ga", 0.1668, 0.1667, 0.5288], ["Ga", 0.3338, 0.4978, 0.528], ["Ga", 0.5023, 0.8353, 0.5284], ["Ga", 0.4985, 0.3324, 0.5291], ["Ga", 0.666, 0.6655, 0.5286], ["Ga", 0.8325, 1.0, 0.5288], ["Ga", 0.6677, 0.1667, 0.5289], ["Ga", 0.8331, 0.4992, 0.5286], ["Ga", 0.0006, 0.8327, 0.5285], ["Ga", 0.9997, 0.3318, 0.5291], ["N", 0.0, 0.5, 0.5153], ["N", 0.1667, 0.8333, 0.5153], ["N", 0.0, 0.0, 0.5153], ["N", 0.1667, 0.3333, 0.5153], ["N", 0.3333, 0.6667, 0.5153], ["N", 0.3333, 0.1667, 0.5153], ["N", 0.5, 0.5, 0.5153], ["N", 0.6667, 0.8333, 0.5153], ["N", 0.5, 0.0, 0.5153], ["N", 0.6667, 0.3333, 0.5153], ["N", 0.8333, 0.6667, 0.5153], ["N", 0.8333, 0.1667, 0.5153], ["Ga", 0.0, 0.5, 0.4746], ["Ga", 0.1667, 0.8333, 0.4746], ["Ga", 0.0, 0.0, 0.4746], ["Ga", 0.1667, 0.3333, 0.4746], ["Ga", 0.3333, 0.6667, 0.4746], ["Ga", 0.3333, 0.1667, 0.4746], ["Ga", 0.5, 0.5, 0.4746], ["Ga", 0.6667, 0.8333, 0.4746], ["Ga", 0.5, 0.0, 0.4746], ["Ga", 0.6667, 0.3333, 0.4746], ["Ga", 0.8333, 0.6667, 0.4746], ["Ga", 0.8333, 0.1667, 0.4746], ["N", 0.1667, 0.6667, 0.4613], ["N", 0.3333, 1.0, 0.4613], ["N", 0.1667, 0.1667, 0.4613], ["N", 0.3333, 0.5, 0.4613], ["N", 0.5, 0.8333, 0.4613], ["N", 0.5, 0.3333, 0.4613], ["N", 0.6667, 0.6667, 0.4613], ["N", 0.8333, 1.0, 0.4613], ["N", 0.6667, 0.1667, 0.4613], ["N", 0.8333, 0.5, 0.4613], ["N", 0.0, 0.8333, 0.4613], ["N", 1.0, 0.3333, 0.4613], ["Ga", 0.1667, 0.6667, 0.4207], ["Ga", 0.3333, 1.0, 0.4207], ["Ga", 0.1667, 0.1667, 0.4207], ["Ga", 0.3333, 0.5, 0.4207], ["Ga", 0.5, 0.8333, 0.4207], ["Ga", 0.5, 0.3333, 0.4207], ["Ga", 0.6667, 0.6667, 0.4207], ["Ga", 0.8333, 1.0, 0.4207], ["Ga", 0.6667, 0.1667, 0.4207], ["Ga", 0.8333, 0.5, 0.4207], ["Ga", 0.0, 0.8333, 0.4207], ["Ga", 1.0, 0.3333, 0.4207], ["N", 0.0, 0.5, 0.4074], ["N", 0.1667, 0.8333, 0.4074], ["N", 0.0, 0.0, 0.4074], ["N", 0.1667, 0.3333, 0.4074], ["N", 0.3333, 0.6667, 0.4074], ["N", 0.3333, 0.1667, 0.4074], ["N", 0.5, 0.5, 0.4074], ["N", 0.6667, 0.8333, 0.4074], ["N", 0.5, 0.0, 0.4074], ["N", 0.6667, 0.3333, 0.4074], ["N", 0.8333, 0.6667, 0.4074], ["N", 0.8333, 0.1667, 0.4074], ["Ga", 0.0, 0.5, 0.3668], ["Ga", 0.1667, 0.8333, 0.3668], ["Ga", 0.0, 0.0, 0.3668], ["Ga", 0.1667, 0.3333, 0.3668], ["Ga", 0.3333, 0.6667, 0.3668], ["Ga", 0.3333, 0.1667, 0.3668], ["Ga", 0.5, 0.5, 0.3668], ["Ga", 0.6667, 0.8333, 0.3668], ["Ga", 0.5, 0.0, 0.3668], ["Ga", 0.6667, 0.3333, 0.3668], ["Ga", 0.8333, 0.6667, 0.3668], ["Ga", 0.8333, 0.1667, 0.3668], ["N", 0.1667, 0.6667, 0.3535], ["N", 0.3333, 1.0, 0.3535], ["N", 0.1667, 0.1667, 0.3535], ["N", 0.3333, 0.5, 0.3535], ["N", 0.5, 0.8333, 0.3535], ["N", 0.5, 0.3333, 0.3535], ["N", 0.6667, 0.6667, 0.3535], ["N", 0.8333, 1.0, 0.3535], ["N", 0.6667, 0.1667, 0.3535], ["N", 0.8333, 0.5, 0.3535], ["N", 0.0, 0.8333, 0.3535], ["N", 1.0, 0.3333, 0.3535], ["H", 0.3333, 1.0, 0.3323], ["H", 0.1667, 0.1667, 0.3323], ["H", 0.3333, 0.5, 0.3323], ["H", 0.5, 0.8333, 0.3323], ["H", 0.6667, 0.6667, 0.3323], ["H", 0.6667, 0.1667, 0.3323], ["H", 0.8333, 0.5, 0.3323], ["H", 0.0, 0.8333, 0.3323], ["H", 1.0, 0.3333, 0.3323], ["Ga", 0.0017, 0.5088, 0.0022], ["Ga", 0.1707, 0.8397, 0.0002], ["Ga", 0.0052, 0.0074, 0.001], ["Ga", 0.1658, 0.3371, 0.0008], ["Ga", 0.3264, 0.6662, 0.9991], ["Ga", 0.3334, 0.1689, 0.9977], ["Ga", 0.4981, 0.5045, 0.9975], ["Ga", 0.675, 0.8374, 0.9997], ["Ga", 0.5028, 0.9971, 0.9976], ["Ga", 0.6669, 0.3399, 0.998], ["Ga", 0.8355, 0.6718, 0.0087], ["Ga", 0.8323, 0.1704, 0.9986], ["N", 0.1667, 0.6731, 0.0144], ["N", 0.3394, 0.0054, 0.0125], ["N", 0.1718, 0.1738, 0.0137], ["N", 0.3331, 0.5033, 0.013], ["N", 0.5023, 0.831, 0.0123], ["N", 0.4993, 0.338, 0.0119], ["N", 0.6657, 0.6671, 0.0139], ["N", 0.837, 0.0074, 0.0132], ["N", 0.6668, 0.171, 0.0118], ["N", 0.8323, 0.5025, 0.0143], ["N", 0.0027, 0.8392, 0.0144], ["N", 0.998, 0.3373, 0.0134], ["Ga", 0.1676, 0.668, 0.0543], ["Ga", 0.3355, 0.0019, 0.053], ["Ga", 0.1688, 0.1685, 0.0538], ["Ga", 0.3336, 0.5007, 0.0533], ["Ga", 0.4998, 0.8332, 0.053], ["Ga", 0.4993, 0.3337, 0.0526], ["Ga", 0.6635, 0.6662, 0.0546], ["Ga", 0.8337, 0.0015, 0.0536], ["Ga", 0.6663, 0.1668, 0.0527], ["Ga", 0.8325, 0.4977, 0.055], ["Ga", 0.0028, 0.8362, 0.055], ["Ga", 0.9995, 0.3328, 0.0538], ["N", 0.0, 0.5, 0.0672], ["N", 0.1667, 0.8333, 0.0672], ["N", 0.0, 0.0, 0.0672], ["N", 0.1667, 0.3333, 0.0672], ["N", 0.3333, 0.6667, 0.0672], ["N", 0.3333, 0.1667, 0.0672], ["N", 0.5, 0.5, 0.0672], ["N", 0.6667, 0.8333, 0.0672], ["N", 0.5, 0.0, 0.0672], ["N", 0.6667, 0.3333, 0.0672], ["N", 0.8333, 0.6667, 0.0672], ["N", 0.8333, 0.1667, 0.0672], ["Ga", 0.0, 0.5, 0.1078], ["Ga", 0.1667, 0.8333, 0.1078], ["Ga", 0.0, 0.0, 0.1078], ["Ga", 0.1667, 0.3333, 0.1078], ["Ga", 0.3333, 0.6667, 0.1078], ["Ga", 0.3333, 0.1667, 0.1078], ["Ga", 0.5, 0.5, 0.1078], ["Ga", 0.6667, 0.8333, 0.1078], ["Ga", 0.5, 0.0, 0.1078], ["Ga", 0.6667, 0.3333, 0.1078], ["Ga", 0.8333, 0.6667, 0.1078], ["Ga", 0.8333, 0.1667, 0.1078], ["N", 0.1667, 0.6667, 0.1211], ["N", 0.3333, 1.0, 0.1211], ["N", 0.1667, 0.1667, 0.1211], ["N", 0.3333, 0.5, 0.1211], ["N", 0.5, 0.8333, 0.1211], ["N", 0.5, 0.3333, 0.1211], ["N", 0.6667, 0.6667, 0.1211], ["N", 0.8333, 1.0, 0.1211], ["N", 0.6667, 0.1667, 0.1211], ["N", 0.8333, 0.5, 0.1211], ["N", 0.0, 0.8333, 0.1211], ["N", 1.0, 0.3333, 0.1211], ["Ga", 0.1667, 0.6667, 0.1617], ["Ga", 0.3333, 1.0, 0.1617], ["Ga", 0.1667, 0.1667, 0.1617], ["Ga", 0.3333, 0.5, 0.1617], ["Ga", 0.5, 0.8333, 0.1617], ["Ga", 0.5, 0.3333, 0.1617], ["Ga", 0.6667, 0.6667, 0.1617], ["Ga", 0.8333, 1.0, 0.1617], ["Ga", 0.6667, 0.1667, 0.1617], ["Ga", 0.8333, 0.5, 0.1617], ["Ga", 0.0, 0.8333, 0.1617], ["Ga", 1.0, 0.3333, 0.1617], ["N", 0.0, 0.5, 0.175], ["N", 0.1667, 0.8333, 0.175], ["N", 0.0, 0.0, 0.175], ["N", 0.1667, 0.3333, 0.175], ["N", 0.3333, 0.6667, 0.175], ["N", 0.3333, 0.1667, 0.175], ["N", 0.5, 0.5, 0.175], ["N", 0.6667, 0.8333, 0.175], ["N", 0.5, 0.0, 0.175], ["N", 0.6667, 0.3333, 0.175], ["N", 0.8333, 0.6667, 0.175], ["N", 0.8333, 0.1667, 0.175], ["Ga", 0.0, 0.5, 0.2157], ["Ga", 0.1667, 0.8333, 0.2157], ["Ga", 0.0, 0.0, 0.2157], ["Ga", 0.1667, 0.3333, 0.2157], ["Ga", 0.3333, 0.6667, 0.2157], ["Ga", 0.3333, 0.1667, 0.2157], ["Ga", 0.5, 0.5, 0.2157], ["Ga", 0.6667, 0.8333, 0.2157], ["Ga", 0.5, 0.0, 0.2157], ["Ga", 0.6667, 0.3333, 0.2157], ["Ga", 0.8333, 0.6667, 0.2157], ["Ga", 0.8333, 0.1667, 0.2157], ["N", 0.1667, 0.6667, 0.229], ["N", 0.3333, 1.0, 0.229], ["N", 0.1667, 0.1667, 0.229], ["N", 0.3333, 0.5, 0.229], ["N", 0.5, 0.8333, 0.229], ["N", 0.5, 0.3333, 0.229], ["N", 0.6667, 0.6667, 0.229], ["N", 0.8333, 1.0, 0.229], ["N", 0.6667, 0.1667, 0.229], ["N", 0.8333, 0.5, 0.229], ["N", 0.0, 0.8333, 0.229], ["N", 1.0, 0.3333, 0.229], ["H", 0.3333, 1.0, 0.2501], ["H", 0.1667, 0.1667, 0.2501], ["H", 0.3333, 0.5, 0.2501], ["H", 0.5, 0.8333, 0.2501], ["H", 0.6667, 0.6667, 0.2501], ["H", 0.6667, 0.1667, 0.2501], ["H", 0.8333, 0.5, 0.2501], ["H", 0.0, 0.8333, 0.2501], ["H", 1.0, 0.3333, 0.2501], ["Ti", 0.1442, 0.9815, 0.937], ["Ti", 0.2748, 0.0925, 0.8065], ["O", 0.8287, 0.1568, 0.6234], ["O", 0.8384, 0.9546, 0.7049], ["La", 0.7119, 0.5678, 0.9328], ["O", 0.9799, 0.9686, 0.6176], ["O", 0.3367, 0.3789, 0.685], ["O", 0.6599, 0.1339, 0.7365], ["La", 0.8113, 0.2926, 0.8772], ["La", 0.0948, 0.0277, 0.7066], ["La", 0.5201, 0.1604, 0.9341], ["O", 0.3995, 0.2139, 0.7781], ["Ti", 0.6923, 0.2057, 0.6391], ["La", 0.7291, 0.332, 0.7061], ["La", 0.9597, 0.6089, 0.6515], ["O", 0.0305, 0.3428, 0.8576], ["O", 0.6345, 0.7067, 0.9024], ["O", 0.965, 0.2848, 0.7054], ["Ti", 0.666, 0.6163, 0.6399], ["O", 0.8806, 0.6494, 0.7989], ["O", 0.1494, 0.2228, 0.7367], ["O", 0.2962, 0.663, 0.9618], ["O", 0.57, 0.1449, 0.6682], ["O", 0.3142, 0.953, 0.8006], ["La", 0.3811, 0.7669, 0.8061], ["O", 0.3048, 0.4021, 0.8833], ["O", 0.8533, 0.1895, 0.9592], ["O", 0.7134, 0.8331, 0.9628], ["O", 0.8316, 0.3388, 0.6617], ["O", 0.148, 0.3526, 0.9624], ["O", 0.5015, 0.5327, 0.9596], ["O", 0.4799, 0.8762, 0.8463], ["La", 0.8321, 0.8543, 0.8001], ["O", 0.1923, 0.6245, 0.6675], ["O", 0.5405, 0.6083, 0.7183], ["O", 0.6389, 0.3091, 0.6195], ["O", 0.0076, 0.4868, 0.6198], ["O", 0.7599, 0.7284, 0.8451], ["O", 0.0383, 0.0271, 0.9642], ["La", 0.8215, 0.0697, 0.7422], ["O", 0.1967, 0.3603, 0.6201], ["Ti", 0.3897, 0.46, 0.8106], ["La", 0.4983, 0.7596, 0.9385], ["La", 0.4169, 0.3794, 0.7354], ["O", 0.6786, 0.5007, 0.667], ["O", 0.8807, 0.0283, 0.8321], ["O", 0.6768, 0.4607, 0.7442], ["La", 0.6942, 0.4247, 0.7907], ["O", 0.162, 0.6012, 0.8197], ["O", 0.3282, 0.1654, 0.9591], ["Ti", 0.9986, 0.3655, 0.9488], ["La", 0.4052, 0.6009, 0.677], ["O", 0.2131, 0.3182, 0.8171], ["O", 0.1946, 0.9093, 0.7291], ["La", 0.0817, 0.7982, 0.7721], ["O", 0.5015, 0.4909, 0.6232], ["O", 0.9909, 0.5125, 0.9638], ["O", 0.9134, 0.8354, 0.7502], ["La", 0.7814, 0.6905, 0.7109], ["Ti", 0.0945, 0.3509, 0.732], ["La", 0.1712, 0.6879, 0.7128], ["La", 0.0167, 0.3684, 0.8101], ["O", 0.7854, 0.5055, 0.8853], ["O", 0.6575, 0.7234, 0.6694], ["O", 0.1588, 0.8365, 0.6242], ["O", 0.2854, 0.9753, 0.9156], ["O", 0.1321, 0.7276, 0.8738], ["O", 0.2886, 0.1285, 0.6212], ["La", 0.1455, 0.7045, 0.9267], ["O", 0.0729, 0.1135, 0.6623], ["O", 0.4219, 0.8134, 0.6995], ["O", 0.0208, 0.4182, 0.9135], ["O", 0.8191, 0.6481, 0.619], ["O", 0.9295, 0.5836, 0.7042], ["O", 0.5345, 0.0088, 0.6213], ["La", 0.4257, 0.0531, 0.7457], ["O", 0.676, 0.3692, 0.9606], ["O", 0.6622, 0.7885, 0.6203], ["O", 0.8232, 0.386, 0.8289], ["O", 0.5324, 0.4288, 0.8209], ["La", 0.4854, 0.7436, 0.7431], ["O", 0.523, 0.984, 0.9602], ["La", 0.6904, 0.8868, 0.863], ["O", 0.9829, 0.8295, 0.9241], ["La", 0.2372, 0.5656, 0.8683], ["O", 0.4627, 0.2243, 0.7136], ["O", 0.9776, 0.8405, 0.6676], ["O", 0.1234, 0.1161, 0.9127], ["La", 0.3107, 0.3411, 0.9298], ["O", 0.0916, 0.9863, 0.7967], ["La", 0.4314, 0.2754, 0.6581], ["La", 0.9264, 0.6413, 0.8495], ["O", 0.8446, 0.0783, 0.8895], ["O", 0.3023, 0.7741, 0.759], ["La", 0.8764, 0.9952, 0.9313], ["O", 0.3457, 0.7322, 0.9037], ["O", 0.2454, 0.5239, 0.7244], ["O", 0.415, 0.5496, 0.7777], ["O", 0.9782, 0.3222, 0.7618], ["La", 0.5572, 0.5065, 0.8694], ["La", 0.354, 0.9617, 0.8699], ["La", 0.0926, 0.1712, 0.8629], ["O", 0.2766, 0.1069, 0.8444], ["La", 0.819, 0.9523, 0.6538], ["O", 0.5811, 0.128, 0.8891], ["La", 0.0528, 0.3396, 0.6525], ["La", 0.3736, 0.912, 0.6566], ["O", 0.6649, 0.8906, 0.774], ["Ti", 0.1182, 0.9876, 0.6424], ["O", 0.2593, 0.0238, 0.6711], ["O", 0.1624, 0.8531, 0.9631], ["O", 0.4257, 0.597, 0.8361], ["O", 0.5255, 0.3824, 0.9124]]}, "definitions": "The barrier for holes is the channel's valence edge less the insulator's, and that for electrons is the insulator's conduction edge less the channel's. By our own rule, the glass's valence edge passes over one filled level for every 20 anions, which in oxides usually puts it 0.2 to 0.7 eV under the highest, and with nitrogen can put it further. Its conduction edge passes over up to as many empty levels that are spread over fewer than ten atoms.", "run_times": ["r²SCAN and HSE06 on the channel's crystal (4 atoms): 11 s on 16 vCPUs (Intel Xeon).", "melt, quench and vibrations of the glass with PET-MAD, 6 runs (91 atoms): 893 to 1,368 s each on 4 vCPUs (AMD EPYC, Intel Xeon).", "r²SCAN relaxation of the glass in the DFT code, 6 runs (91 atoms): 183 to 804 s each on 16 vCPUs (AMD EPYC, Intel Xeon).", "levels of the glass in the DFT code, once with HSE06 and twice with dielectric-dependent PBE0, 6 runs (91 atoms): 216 to 385 s each on 16 vCPUs (AMD EPYC).", "melt and quench of the insulator on the channel with PET-MAD, 10 runs (281 atoms): 567 to 2,138 s each on 16 vCPUs (AMD EPYC, Intel Xeon).", "r²SCAN relaxation of the stack in the DFT code, 10 runs (371 atoms): 647 to 1,999 s each on 16 vCPUs (AMD EPYC, Intel Xeon)."]}